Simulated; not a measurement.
{"formula": "CdGaAlTe4", "space_group": "I-4", "property": "spin–orbit splittings at the band edges", "method": {"name": "r²SCAN with spin–orbit coupling", "program": "dft", "known_error": "In our tests on 11 semiconductors with no atom heavier than tellurium, r²SCAN's split-off energies were typically 5% under the measured ones (in Carrier and Wei, arXiv:cond-mat/0403409), while its gaps are usually too narrow, and its spin splittings have had only one test against measurement (Sakano et al., arXiv:1205.3005)."}, "notes": ["The bands, and so the gap, were made self-consistent with spin–orbit coupling, with no atom moved.", "Coordinates of k are in the reciprocal axes of the conventional cell.", "The remaining notes are on the crystal's structure and ground state.", "The gap in r²SCAN+rVV10 is typically 20 to 30% too narrow, by our tests.", "With spin–orbit coupling a gap in r²SCAN+rVV10 is usually too narrow, so it needn't be nearer the real one than the gap without."], "values": {"r²SCAN_gap_without_the_coupling_eV": 1.59, "r²SCAN_gap_with_the_coupling_eV": 1.32, "valence_top_at": "Γ", "conduction_bottom_at": "zone-boundary point k = (0, 0, 1)", "valence_split_off_energy_eV": 0.82, "valence_spin_splitting_meV": 0, "valence_spin_splitting_coefficient_α_eV_Å": "under 0.05", "conduction_spin_splitting_meV": 0, "conduction_spin_splitting_coefficient_α_eV_Å": 0.16}, "structure": {"cell": {"a": 6.183, "c": 11.738}, "sites": [["Cd", "2a", 0, 0, 0], ["Ga", "2b", 0, 0, 0.5], ["Al", "2c", 0, 0.5, 0.25], ["Te", "8g", 0.2246, 0.2471, 0.6387]], "relaxed_in": "r²SCAN+rVV10", "starting_structure": "a calculated one, made by putting other elements into a structure from the Materials Project or the Crystallography Open Database and relaxing it with the learned potential PET-OMat"}, "ground_state": {"method": "r²SCAN+rVV10", "program": "dft", "energy_above_hull_meV_per_atom": 0, "magnetic_order": "none"}, "notes_on_the_results": {"notes": ["Without the coupling, the valence edge at Γ has three levels within 201 meV. With it, the second pair of levels there lies 146 meV lower than the first, and the third 908 meV lower. That fits one threefold level which the crystal field has split, with a split-off energy of 818 meV, though the levels' orbitals weren't examined.", "Without the coupling, the conduction edge isn't a threefold level that lies clear of the other bands, so it gets no split-off energy.", "Spins at the valence edge: the band's two branches lie within 1 meV of each other. Near Γ they have no splitting that is linear in k, or one with a coefficient under 0.05 eV Å. The fit gives about 0.049, which is too small to be resolved here.", "Spins at the conduction edge: the band's two branches lie within 1 meV of each other. Near the zone-boundary point k = (0, 0, 1) they part by 2αk, with a linear coefficient α of 0.16 eV Å across [0 0 1] and next to nothing along it. The spins turn the opposite way to k as k goes round the point, in Dresselhaus's pattern. Their component along any one axis makes up at most 50% of their squared length, with each direction of k weighted by its splitting squared. Rashba's pattern makes up 0% of the spins' squared length, with the same weights."]}, "run_times": {"this_property": ["r²SCAN single point, 2 runs (7 atoms): 14 s (4×4×4 k-mesh) and 23 s (200 k-points) on 4 vCPUs (Intel Xeon).", "r²SCAN single point with band energies, 2 runs (7 atoms, 4×4×4 k-mesh): 22 s (bands at 12 k-points) and 36 s (bands at 62 k-points) on 4 vCPUs (Intel Xeon).", "r²SCAN+SOC single point with band energies (7 atoms, 4×4×4 k-mesh, with a search for the band edges over many further k-points): 35 s on 16 vCPUs (Intel Xeon).", "Together these used 16 vCPU-minutes."]}}